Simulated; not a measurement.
{"formula": "ZnS", "space_group": "P3m1", "property": "effective masses", "method": {"name": "r²SCAN without spin–orbit coupling or phonons, as the bare bands' conductivity masses, averaged over each edge's carriers at 300 K", "program": "The DFT code and BoltzTraP2 26.3.1", "known_error": "In our tests against HSE06 with spin–orbit coupling, r²SCAN's mean masses were 8% off for the electrons of 12 semiconductors and 13% off for the holes of nine, which were mostly too light."}, "notes": ["A carrier's mass is the harmonic mean over directions.", "The distance to the next band is the least at one k-point, among the states within 0.1 eV of the edge.", "Spin–orbit coupling splits a degenerate valence top, and can make the holes' density-of-states mass lighter.", "The remaining notes are on the crystal's structure and ground state.", "The gap in r²SCAN is typically 20 to 30% too narrow, by our tests."], "structure": {"cell": {"a": 3.809, "c": 24.932}, "sites": [["Zn", "1a", 0, 0, 0], ["Zn", "1a", 0, 0, 0.2502], ["Zn", "1a", 0, 0, 0.5004], ["Zn", "1b", "1/3", "2/3", 0.125], ["Zn", "1b", "1/3", "2/3", 0.3754], ["Zn", "1b", "1/3", "2/3", 0.7502], ["Zn", "1c", "2/3", "1/3", 0.6252], ["Zn", "1c", "2/3", "1/3", 0.8752], ["S", "1a", 0, 0, 0.0936], ["S", "1a", 0, 0, 0.3439], ["S", "1a", 0, 0, 0.594], ["S", "1b", "1/3", "2/3", 0.2187], ["S", "1b", "1/3", "2/3", 0.4691], ["S", "1b", "1/3", "2/3", 0.8439], ["S", "1c", "2/3", "1/3", 0.7188], ["S", "1c", "2/3", "1/3", 0.9688]], "relaxed_in": "r²SCAN", "starting_structure": "a calculated one from the Materials Project"}, "values": {"electron_mass_mₑ": 0.21, "electron_masses_by_direction_mₑ": {"in the ab plane": 0.21, "along c": 0.2}, "electron_density_of_states_mass_mₑ": 0.2, "effective_density_of_conduction_states_at_300_K_per_cm3": 2.3e+18, "conduction_bottom_at": "Γ", "distance_to_the_next_conduction_band_eV": 0.47, "hole_mass_mₑ": 1.2, "hole_masses_by_direction_mₑ": {"in the ab plane": 1.0, "along c": 1.7}, "hole_density_of_states_mass_mₑ": 1.8, "effective_density_of_valence_states_at_300_K_per_cm3": 6e+19, "valence_top_at": "Γ", "distance_to_the_next_valence_band_eV": 0.0}, "measured": ["Measured on ZnS (phase not stated): electron mass 0.28 m_e (at Γ).", "Measured on ZnS (wurtzite, P63mc): electron mass 0.28 m_e (in the basal plane).", "Measured on ZnS (wurtzite, P63mc): electron mass 0.28 m_e (along c).", "Measured on ZnS (phase not stated): electron mass 0.28 m_e (300 K).", "Measured on ZnS (phase not stated): hole mass 0.58 m_e.", "Measured on ZnS (α, P63mc): hole mass 0.5 m_e (in the basal plane).", "Measured on ZnS (phase not stated): hole mass 1.4 m_e (along c).", "Measured on ZnS (phase not stated): hole mass 0.57 m_e (weighted average).", "Measured on ZnS (wurtzite, P63mc): hole mass 0.49 m_e (in the basal plane, 298 K).", "Measured on ZnS (wurtzite, P63mc): hole mass 1.4 m_e (along c, A valence band).", "Measured on ZnS (phase not stated): hole mass 0.58 m_e (300 K, zincblende and wurtzite not distinguished).", "Measured on ZnS (wurtzite, P63mc): hole mass 1.4 m_e (along c, top valence band (Γ9), approximate)."], "ground_state": {"method": "r²SCAN", "program": "dft", "energy_above_hull_meV_per_atom": 0, "magnetic_order": "none"}, "notes_on_the_results": {"notes": ["Two bands meet at the valence top."]}, "run_times": {"this_property": ["r²SCAN single point with band energies (16 atoms, 36 k-points, bands at 27 k-points): 22 s on 4 vCPUs (AMD EPYC).", "r²SCAN single point with band energies, 5 runs (16 atoms, 36 k-points): from 13 s (bands at 44 k-points) to 55 s (bands at 320 k-points) on 16 vCPUs (AMD EPYC), summing to 2.1 min.", "BoltzTraP2, band interpolation and Boltzmann transport (16 atoms, 13 bands, 207 irreducible k-points): 18 s on 4 vCPUs (AMD EPYC).", "Together these used 37 vCPU-minutes."]}}